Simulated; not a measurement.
{"formula": "Sc3AgZn2", "space_group": "P4/mmm", "property": "relaxed structure and formation energy", "method": {"name": "r²SCAN", "program": "dft", "known_error": "On alloys and other crystals with few anions or none in our tests, it missed measured formation enthalpies by 0.05 eV per atom and volumes by 1.5% on average. Its competing phases and elements may have used any of our builds. Put on one zero, their energies agreed within 0.13 meV per atom in nine of ten, but about one magnetic run in fifty ended in another state."}, "notes": ["A learned potential took the relaxation's first steps, and DFT finished it. No distortion of lower symmetry was looked for, except any that an order of spins or orbitals brings, so the crystal may be unstable against one.", "The hull is built from a list of measured and predicted phases of these elements, in the same method. Most of those were relaxed by a learned potential and then loosely by DFT, which in a few left the potential's cell as it was.", "In our tests the cohesive energies of 22 transition metals missed by 0.4 eV per atom on average, and a compound carries its elements' errors in proportion.", "The states at the Fermi level are averaged over about 0.1 eV.", "A label such as Sc1 counts that element's sites, in the structure's order.", "The formation energy is relative to hcp Sc (ferromagnetic in r²SCAN, unlike the real metal; the moments lower that metal by about 40 meV per Sc atom), fcc Ag and hcp Zn.", "Our list of phases has no other structure of this formula, so none was compared."], "structure": {"cell": {"a": 3.353, "c": 10.109}, "sites": [["Sc", "1a", 0, 0, 0], ["Sc", "2g", 0, 0, 0.3265], ["Ag", "1d", 0.5, 0.5, 0.5], ["Zn", "2h", 0.5, 0.5, 0.1611]], "relaxed_in": "r²SCAN", "before_relaxation": {"source": "a calculated one from the Alexandria database", "space_group": "P4/mmm", "cell": {"a": 3.387, "c": 10.07}, "sites": [["Sc", "1a", 0, 0, 0], ["Sc", "2g", 0, 0, 0.3257], ["Ag", "1d", 0.5, 0.5, 0.5], ["Zn", "2h", 0.5, 0.5, 0.1609]]}}, "values": {"formation_energy_eV_per_atom": -0.364, "energy_above_hull_meV_per_atom": 0, "cohesive_energy_eV_per_atom": 3.35, "band_gap_eV": 0.0, "states_at_fermi_level_per_eV_per_atom": 0.71, "unenhanced_sommerfeld_coefficient_mJ_per_K2_per_mol_of_atoms": 1.68, "density_g_per_cm3": 5.46, "volume_Å3_per_atom": 18.95, "magnetic_order": "none", "dimensions_of_bonding": 3, "is_polar": false, "nearest_neighbours_Å": {"Sc–Zn": 2.88, "Sc–Ag": 2.95}, "neighbours": {"Sc1": "8 Zn at 2.88 Å and 6 Sc (2 at 3.30 and 4 at 3.35 Å)", "Sc2": "4 Zn at 2.90 Å, 4 Ag at 2.95 Å and 6 Sc (1 at 3.30, 4 at 3.35 and 1 at 3.51 Å)", "Ag": "8 Sc at 2.95 Å, 4 Ag at 3.35 Å and 2 Zn at 3.43 Å", "Zn": "8 Sc (4 at 2.88 and 4 at 2.90 Å), 5 Zn (1 at 3.26 and 4 at 3.35 Å) and 1 Ag at 3.43 Å"}, "lowest_mixture_of_other_formulas": [{"formula": "Sc5AgZn4", "space_group": "P4/mmm", "share_of_atoms": 0.714, "formation_energy_eV_per_atom": -0.38, "structure_is_from": "Alexandria"}, {"formula": "Sc3Ag2Zn", "space_group": "P4/mmm", "share_of_atoms": 0.286, "formation_energy_eV_per_atom": -0.315, "structure_is_from": "Alexandria"}], "energy_above_that_mixture_meV_per_atom": -2}, "notes_on_the_results": {"notes": ["The relaxed crystal is itself among the listed phases, one from Alexandria.", "No lower state came from starting with parallel or opposed spins."]}, "run_times": {"relaxation_and_ground_state": ["The learned potential PET-MAD, first guess at the structure, which DFT may not use (6 atoms): 12 s on 4 vCPUs (AMD EPYC).", "r²SCAN single point, 19 runs: from 6 s (6 atoms, 392 k-points, light settings) to 21 s (12 atoms, 196 k-points, spin-polarised, light settings) on 4 vCPUs (AMD EPYC), summing to 4.2 min.", "r²SCAN relaxation (6 atoms, 324 k-points, 5 steps): 14 s on 4 vCPUs (AMD EPYC).", "r²SCAN single point with band energies (6 atoms, 392 k-points, bands at 196 k-points): 16 s on 4 vCPUs (AMD EPYC).", "Together these used 20 vCPU-minutes."]}}